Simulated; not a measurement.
{"formula": "C4H12Cl2CuN20", "space_group": "P4nc", "property": "band gap", "method": {"name": "HSE06, without phonons or spin–orbit coupling", "program": "dft", "known_error": "In our tests on 44 magnetic insulators of 3d metals, HSE06 missed the measured gap, mostly an edge of absorption, by 0.7 eV on average, and was usually too wide."}, "notes": ["The least direct gap is taken within one spin.", "HSE06's band edges were sought on its k-mesh, at points where the ground state's bands lie at or near their edges, and where its own levels pointed to a narrower gap. So a place that symmetry doesn't fix is usually taken from those bands, and is only rough.", "Excitations within a partly filled d shell can absorb light far below this gap.", "Coordinates of k are in the reciprocal axes of the conventional cell.", "The remaining notes are on the crystal's structure and ground state.", "r²SCAN binds monovalent Cu in halides too weakly against divalent Cu and the metal, by 0.3 to 0.5 eV for each Cu atom in our tests against measurement. So it makes the real CuCl, CuBr and CuI unstable, and halides with less Cu too stable.", "r²SCAN+rVV10 can choose the wrong magnetic order, or give one to a crystal that really has none."], "caution": "The crystal's structure or ground state is in some doubt; see the notes after the results.", "values": {"band_gap_eV": 3.74, "gap_type": "indirect, but nearly direct", "valence_top_at": "A", "conduction_bottom_at": "Γ", "least_direct_gap_eV": 3.75, "least_direct_gap_at": "near k = (0, 0, 0.47)", "sizes_of_the_largest_moments_within_atomic_spheres_μB": {"Cu": 0.76}}, "structure": {"cell": {"a": 9.397, "c": 8.697}, "sites": [["Cu", "2a", 0, 0, -0.0029], ["C", "8c", 0.2203, 0.2312, 0.0614], ["N", "8c", 0.0651, 0.2897, 0.8872], ["N", "8c", 0.1037, 0.1855, 0.9871], ["N", "8c", 0.1055, 0.3489, 0.3957], ["N", "8c", 0.139, 0.2518, 0.5041], ["N", "8c", 0.1622, 0.7029, 0.1662], ["H", "8c", 0.0752, 0.7459, 0.2167], ["H", "8c", 0.0736, 0.1684, 0.5314], ["H", "8c", 0.1215, 0.7105, 0.7223], ["Cl", "2a", 0, 0, 0.2923], ["Cl", "2a", 0, 0, 0.6813]], "relaxed_in": "r²SCAN+rVV10", "starting_structure": "a measured one from the Crystallography Open Database"}, "ground_state": {"method": "r²SCAN+rVV10", "program": "dft", "energy_above_hull_meV_per_atom": 229, "band_gap_eV": 1.39, "magnetic_order": "ferromagnetic", "kind_of_order_is_decided_in_this_method": false}, "notes_on_the_results": {"notes": ["Both edges belong to the minority spin.", "The remaining notes are on the crystal's structure and ground state.", "The magnetic order is undecided, since the lowest states are too close to rank with confidence. The spins lie 7.9 Å or more apart and hardly couple, so they would be paramagnetic at all but the lowest temperatures."]}, "run_times": {"this_property": ["HSE06 single point with band energies (78 atoms, 8 k-points, bands at 3 k-points, spin-polarised): 1.9 min on 32 vCPUs (Intel Xeon)."]}}